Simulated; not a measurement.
{"material": "amorphous Si₄O₅N₂", "defect": "Co in place of Si", "method": "These results are calculated by density functional theory, in the hybrid HSE06 unless a key names another functional. The film is modelled by 6 periodic cells, with no surface, which were chosen from 32 for a low energy, a wide gap and few dangling bonds. First learned NEP potentials quenched them from the melt at about 4 K/ps and a chosen density, with springs against gas molecules, and the learned PET-MAD-S 1.6 annealed those. r²SCAN then aged each by keeping whichever of over 100 local disturbances lowered it, and r²SCAN+rVV10 relaxed it to zero stress. Plain r²SCAN then relaxed its atoms once more. Each site is a random Si atom of a cell. The film only relaxes about the defect, and isn't melted or annealed with it, so an impurity that was there during growth may be bonded otherwise. Our plane-wave PAW DFT code relaxed each charge at fixed volume and spin, first in r²SCAN (500 eV) from distorted starts and from the neighbouring charges' structures, and then in HSE06 (450 eV) from the best of those, at the k-point (¼, ¼, ¼), with Γ too for the band edges. Spin–orbit coupling and zero-point motion are left out. Charged cells have Kumagai and Oba's correction, and vertical levels that of Gake et al., both in our own code, with the film's dielectric constants from perturbation theory in r²SCAN, at Γ in one to three of its cells.", "known_error": "In our tests, mostly on vacancies, H and main-group guests in oxides and nitrides, a site's thermodynamic level in HSE06 moved by 0.05 eV in VASP at the same structures (root mean square), by 0.2 in a cell four times as large, and by 0.2 with 60% more starts, which moved a mean of six sites by 0.1. Most hardly moved, and a few by 1 eV or more. Those starts moved HSE06's vertical levels by 0.4 eV, and formation energies in both HSE06 and r²SCAN by 0.2, apart from two sites in Si₃N₄. Where we compared them, HSE06's gaps of such cells lay from about 1.5 eV under measured ones (SiO₂ and AlN) to about 1 over (Nb₂O₅), so whether a level near an edge is in a real film's gap isn't settled.", "check_against_measurements": "We found no measured level of an identified defect in an amorphous nitride. In HSE06, eleven vertical levels in amorphous oxides were 0.9 eV from measured absorption, photoemission and detrapping energies (root mean square), which misses our bar of 0.6, though an absorption also has the attraction that these leave out. The error in a change was 1.2 eV, against 2.1 for predicting none. HSE06's thermodynamic levels in two silicate glasses failed against redox potentials in melts: under 80% of pairs were in order, and changes were worse than predicting none. A melt compensates each charge and these cells don't, and the errors follow the defect's charge, by about 1 eV for each unit.", "warnings": ["Some of these results are doubtful; see the notes after them."], "definitions": "A level is the Fermi level at which two relaxed charges are equal in energy, whatever barrier lies between them. A vertical level keeps the atoms of its first charge, and has no attraction between electron and hole. Each method's edges are its own highest filled and lowest empty levels of the same cell with nothing added. They can be tail states, and they and the film's own traps can lie on the miscoordinated atoms that a fast quench leaves. U is the level at which a charge gains an electron less that at which it loses one. It is given only at sites where every carrier is on or beside the defect, and the spin on the Co changes in both steps with no bond between anions made or broken, so its mean needn't be the difference of the mean levels. A carrier counts as spread if under about half of it lies in a sphere of 15 atoms' volume. So small a cell can't hold a shallow, hydrogen-like state. A state with no unpaired electron is spin-restricted. Each method has its own state of each charge, which is the lowest that it found, except that one with a spread carrier has to be 0.7 eV lower to count, and one with a carrier trapped elsewhere 0.5 eV. Charges that weren't tried can be lower, as the film itself can trap further carriers. A bond is any contact within 0.45 Å of the covalent radii's sum that no third atom bridges at over 80°. Formation energies have the Fermi level at the method's own valence edge, and exchange atoms with fcc Co and Si. They leave out what the glass itself gained, where undoing the defect shows a gain. If the Co held all the change, its formal valence would be the charge plus 4. An atom's spin or share is that in its Voronoi cell.", "charges_tried": ["+1", "0", "−1", "−2"], "charges_left_out_as_too_large_for_the_cell": ["−3"], "site": "5 of 6", "place_angstrom": [11.04, 0.76, 1.8], "bonds_of_the_Si_that_was_there_in_r2scan": "O at 1.62, O at 1.62, O at 1.63, N at 1.73 Å", "the_host_cells_atoms_by_number_of_bonds_in_r2scan": {"N": {"2": 1, "3": 19}, "O": {"2": 49, "3": 1}, "Si": {"4": 40}}, "structure_before_relaxing_made_from_the_r2scan_host": {"lattice_angstrom": [[11.436, -0.091, 0.064], [-0.092, 11.406, 0.148], [0.065, 0.148, 11.152]], "positions_angstrom": {"N1": [10.45, 8.49, 7.92], "N2": [9.74, 11.21, 1.17], "N3": [2.96, 6.52, 1.05], "N4": [5.6, 7.33, 1.32], "N5": [2.16, 5.39, 9.82], "N6": [3.51, 3.82, 0.92], "N7": [4.33, 5.38, 3.16], "N8": [11.22, 1.05, 9.98], "N9": [2.45, 9.31, 1.1], "N10": [0.33, 5.61, 5.06], "N11": [7.03, 7.51, 9.93], "N12": [4.31, 1.19, 1.29], "N13": [8.2, 6.93, 7.5], "N14": [7.2, 0.73, 1.1], "N15": [5.28, 9.98, 1.99], "N16": [6.26, 11.31, 6.02], "N17": [2.19, 2.65, 9.19], "N18": [9.1, 6.66, 4.91], "N19": [1.09, 6.95, 7.54], "N20": [9.8, 6.37, 9.81], "O21": [4.19, 5.6, 5.84], "O22": [6.23, 3.07, 0.58], "O23": [2.22, 8.06, 9.94], "O24": [4.86, 5.73, 10.52], "O25": [0.94, 4.33, 7.57], "O26": [7.29, 8.11, 3.23], "O27": [6.69, 2.39, 7.07], "O28": [11.41, 8.08, 5.4], "O29": [8.11, 5.45, 2.86], "O30": [5.93, 6.0, 7.82], "O31": [3.61, 6.83, 8.09], "O32": [10.62, 11.05, 7.28], "O33": [7.74, 1.95, 4.75], "O34": [1.38, 9.65, 6.94], "O35": [5.77, 0.77, 3.4], "O36": [5.89, 3.79, 4.95], "O37": [8.21, 4.31, 6.11], "O38": [3.22, 10.98, 3.24], "O39": [0.96, 0.05, 1.4], "O40": [11.27, 3.72, 9.96], "O41": [10.38, 4.05, 3.48], "O42": [2.35, 0.18, 10.29], "O43": [8.47, 3.08, 1.95], "O44": [10.83, 7.11, 2.96], "O45": [11.01, 2.24, 1.1], "O46": [3.73, 8.16, 3.11], "O47": [1.71, 4.38, 3.02], "O48": [0.44, 7.33, 0.61], "O49": [10.23, 5.76, 7.17], "O50": [0.22, 10.03, 10.8], "O51": [4.71, 2.51, 9.94], "O52": [1.6, 0.58, 7.84], "O53": [6.08, 8.7, 7.55], "O54": [3.87, 2.71, 3.37], "O55": [4.31, 1.54, 7.54], "O56": [10.2, 5.16, 1.26], "O57": [7.99, 11.05, 3.52], "O58": [0.58, 2.87, 4.9], "O59": [8.27, 10.01, 7.29], "O60": [7.67, 9.54, 1.24], "O61": [1.11, 0.33, 5.26], "O62": [4.05, 4.14, 7.96], "O63": [9.16, 7.47, 0.86], "O64": [9.38, 10.39, 9.61], "O65": [6.46, 6.28, 4.73], "O66": [7.49, 5.68, 11.44], "O67": [6.15, 11.28, 8.44], "O68": [10.83, 0.9, 3.4], "O69": [8.9, 2.52, 10.7], "O70": [1.83, 1.58, 3.05], "Si71": [0.71, 1.43, 4.19], "Si72": [5.82, 1.01, 7.18], "Si73": [3.29, 4.06, 2.65], "Si74": [7.16, 3.13, 5.7], "Si75": [1.98, 7.77, 0.42], "Si76": [6.14, 6.56, 11.08], "Si77": [6.46, 8.71, 1.93], "Si78": [10.53, 6.76, 1.38], "Si79": [0.43, 4.24, 4.03], "Si80": [8.2, 10.95, 1.85], "Si81": [5.21, 5.24, 4.64], "Si82": [10.77, 6.86, 4.54], "Si83": [9.67, 10.0, 8.05], "Si84": [0.43, 5.59, 6.76], "Si85": [7.76, 6.69, 3.84], "Si86": [3.83, 2.69, 8.61], "Si87": [10.4, 10.98, 10.72], "Si88": [9.7, 7.01, 8.34], "Si89": [2.21, 6.85, 8.86], "Si90": [10.54, 2.49, 10.7], "Si91": [0.77, 11.15, 6.87], "Si92": [4.67, 2.62, 0.38], "Si93": [5.69, 0.29, 1.81], "Si94": [3.62, 9.64, 2.38], "Si95": [8.71, 5.83, 6.33], "Si96": [0.4, 8.38, 6.9], "Si97": [3.38, 1.22, 2.77], "Si98": [1.27, 4.06, 9.17], "Si99": [7.68, 2.35, 0.74], "Si100": [6.68, 10.19, 7.3], "Si101": [4.44, 5.62, 7.44], "Si102": [7.05, 0.5, 4.37], "Si103": [8.53, 6.79, 10.74], "Si104": [6.75, 7.35, 8.24], "Si105": [4.18, 6.84, 2.22], "Si106": [1.48, 10.52, 0.4], "Si107": [1.43, 1.13, 9.33], "Si108": [9.27, 4.42, 2.36], "Si109": [3.35, 5.38, 11.11], "Co110": [11.04, 0.76, 1.8]}}, "gap_in_hse06_ev": 5.08, "gap_in_r2scan_ev": 4.14, "levels": [{"charges": "+1/0", "above_valence_edge_in_hse06_ev": -0.31, "below_conduction_edge_in_hse06_ev": 5.39, "above_valence_edge_in_r2scan_ev": -0.38, "notes_on_hse06": ["Here it lies below the valence edge, so charge +1 is at best metastable.", "Here a carrier lies mainly on the film's atoms beyond the defect's first neighbours at charge +1 and 0, in a trap that the film has anyway or that the defect made."]}, {"charges": "0/−1", "above_valence_edge_in_hse06_ev": 0.65, "below_conduction_edge_in_hse06_ev": 4.44, "above_valence_edge_in_r2scan_ev": 0.14, "notes_on_hse06": ["Here a carrier lies mainly on the film's atoms beyond the defect's first neighbours at charge 0, in a trap that the film has anyway or that the defect made."]}, {"charges": "−1/−2", "above_valence_edge_in_hse06_ev": 2.41, "below_conduction_edge_in_hse06_ev": 2.67, "above_valence_edge_in_r2scan_ev": 2.14}], "vertical_levels": [{"from_charge": "−1", "to_charge": "−2", "above_valence_edge_in_hse06_ev": 3.58, "below_conduction_edge_in_hse06_ev": 1.51}, {"from_charge": "−2", "to_charge": "−1", "above_valence_edge_in_hse06_ev": 1.35, "below_conduction_edge_in_hse06_ev": 3.73}], "states_in_hse06": [{"charge": "+1", "unpaired_electrons": 2, "carriers": "some trapped elsewhere in the film", "formation_energy_in_r2scan_ev": 6.93, "correction_included_in_hse06_ev": 0.43, "bonds_of_the_added_Co": "O at 1.77, O at 1.80, N at 1.85, O at 1.87, O at 2.17 Å", "atoms_with_most_spin": [{"atom": "Co110", "spin": 2.37}, {"atom": "N20", "spin": -0.81, "from_the_added_atom_angstrom": 6.4, "bonds": "Si at 1.67, Si at 1.70 Å"}, {"atom": "O45", "spin": 0.34, "from_the_added_atom_angstrom": 1.8, "bonds": "Si at 1.64, Co at 1.77 Å"}, {"atom": "N2", "spin": 0.12, "from_the_added_atom_angstrom": 1.8, "bonds": "Si at 1.75, Si at 1.76, Co at 1.85 Å"}], "other_minima": [{"uncorrected_energy_over_this_in_hse06_ev": 0.0, "unpaired_electrons": 4}, {"uncorrected_energy_over_this_in_hse06_ev": 0.13, "unpaired_electrons": 4}], "unpaired_electrons_tried_in_either_method": [0, 2, 4], "starts": {"HSE06": 7, "r²SCAN": 26}, "largest_force_ev_per_angstrom": 0.024, "relaxed_positions_of_atoms_that_moved_over_0.15_angstrom": {"N2": [9.89, 11.3, 1.34], "N9": [2.63, 9.32, 0.97], "N14": [7.28, 0.75, 1.24], "N20": [9.7, 6.27, 9.76], "O32": [10.5, 11.05, 7.43], "O34": [1.28, 9.75, 7.03], "O38": [3.08, 10.94, 3.13], "O39": [1.78, 0.51, 1.04], "O40": [11.25, 3.72, 9.79], "O42": [2.4, -0.02, 9.8], "O44": [10.75, 7.23, 2.99], "O45": [11.1, 2.47, 1.01], "O50": [0.38, 10.16, 11.1], "O52": [1.41, 0.89, 7.62], "O54": [3.4, 2.47, 3.11], "O57": [8.01, 11.0, 3.66], "O59": [8.2, 9.94, 7.62], "O60": [7.78, 9.57, 1.39], "O61": [0.78, 0.26, 5.22], "O63": [9.3, 7.55, 0.68], "O64": [9.51, 10.34, 9.86], "O68": [10.45, 1.03, 3.53], "O70": [1.31, 1.43, 2.98], "Si71": [0.36, 1.48, 4.31], "Si73": [3.19, 3.98, 2.54], "Si80": [8.29, 11.0, 2.01], "Si83": [9.63, 10.0, 8.28], "Si87": [10.55, 11.04, 10.9], "Si91": [0.6, 11.21, 6.89], "Si97": [2.92, 1.04, 2.28], "Si106": [1.81, 10.6, 0.21], "Co110": [11.29, 0.97, 1.93]}}, {"charge": "0", "unpaired_electrons": 5, "carriers": "some trapped elsewhere in the film", "lowest_of_the_charges_tried_at_fermi_levels": "below 0.65 eV", "formation_energy_in_r2scan_ev": 6.55, "bonds_of_the_added_Co": "O at 1.79, O at 1.89, N at 1.95, O at 1.99, O at 2.30 Å", "atoms_with_most_spin": [{"atom": "Co110", "spin": 3.12}, {"atom": "N20", "spin": 0.81, "from_the_added_atom_angstrom": 6.2, "bonds": "Si at 1.67, Si at 1.70 Å"}, {"atom": "O45", "spin": 0.27, "from_the_added_atom_angstrom": 1.8, "bonds": "Si at 1.62, Co at 1.79 Å"}, {"atom": "O68", "spin": 0.22, "from_the_added_atom_angstrom": 1.9, "bonds": "Si at 1.59, Co at 1.89 Å"}], "other_minima": [{"uncorrected_energy_over_this_in_hse06_ev": 0.68, "unpaired_electrons": 3, "carriers": "on or beside the defect"}, {"uncorrected_energy_over_this_in_hse06_ev": 0.87, "unpaired_electrons": 3, "carriers": "on or beside the defect"}], "unpaired_electrons_tried_in_either_method": [1, 3, 5], "starts": {"HSE06": 3, "r²SCAN": 28}, "largest_force_ev_per_angstrom": 0.011, "relaxed_positions_of_atoms_that_moved_over_0.15_angstrom": {"N2": [9.83, 11.27, 1.33], "N9": [2.64, 9.34, 0.98], "N14": [7.25, 0.75, 1.25], "N20": [9.68, 6.27, 9.76], "O25": [1.06, 4.39, 7.5], "O28": [11.31, 8.15, 5.49], "O32": [10.48, 11.05, 7.44], "O34": [1.27, 9.77, 7.06], "O38": [3.1, 10.94, 3.15], "O39": [1.84, 0.55, 1.04], "O40": [11.22, 3.71, 9.73], "O42": [2.4, -0.01, 9.8], "O44": [10.75, 7.26, 2.99], "O45": [11.04, 2.61, 1.01], "O50": [0.39, 10.18, 11.12], "O52": [1.37, 0.9, 7.66], "O54": [3.43, 2.51, 3.12], "O58": [0.63, 3.0, 4.96], "O59": [8.19, 9.92, 7.66], "O61": [0.78, 0.3, 5.26], "O63": [9.29, 7.57, 0.67], "O64": [9.53, 10.33, 9.88], "O67": [6.01, 11.24, 8.5], "O68": [10.43, 1.23, 3.65], "O70": [1.37, 1.37, 3.06], "Si71": [0.38, 1.52, 4.33], "Si73": [3.2, 3.99, 2.54], "Si80": [8.29, 10.98, 1.98], "Si83": [9.63, 10.0, 8.31], "Si87": [10.52, 11.04, 10.96], "Si91": [0.58, 11.23, 6.91], "Si97": [2.9, 1.05, 2.33], "Si106": [1.81, 10.64, 0.24], "Co110": [11.23, 1.1, 1.94]}}, {"charge": "−1", "unpaired_electrons": 4, "carriers": "on or beside the defect", "lowest_of_the_charges_tried_at_fermi_levels": "above 0.65 eV and below 2.41 eV", "formation_energy_in_r2scan_ev": 6.69, "correction_included_in_hse06_ev": 0.3, "bonds_of_the_added_Co": "O at 1.78, O at 1.90, N at 1.95, O at 1.99, O at 2.29 Å", "atoms_with_most_spin": [{"atom": "Co110", "spin": 3.12}, {"atom": "O45", "spin": 0.28, "from_the_added_atom_angstrom": 1.8, "bonds": "Si at 1.62, Co at 1.78 Å"}, {"atom": "O68", "spin": 0.22, "from_the_added_atom_angstrom": 1.9, "bonds": "Si at 1.59, Co at 1.90 Å"}, {"atom": "N2", "spin": 0.16, "from_the_added_atom_angstrom": 1.9, "bonds": "Si at 1.70, Si at 1.70, Co at 1.95 Å"}], "other_minima": [{"uncorrected_energy_over_this_in_hse06_ev": 0.24, "unpaired_electrons": 2}], "unpaired_electrons_tried_in_either_method": [0, 2, 4], "starts": {"HSE06": 2, "r²SCAN": 26}, "largest_force_ev_per_angstrom": 0.007, "relaxed_positions_of_atoms_that_moved_over_0.15_angstrom": {"N2": [9.83, 11.26, 1.32], "N9": [2.63, 9.32, 0.97], "O32": [10.49, 11.05, 7.44], "O34": [1.27, 9.73, 7.05], "O38": [3.1, 10.93, 3.14], "O39": [1.83, 0.54, 1.03], "O40": [11.22, 3.7, 9.74], "O42": [2.41, -0.01, 9.81], "O45": [11.04, 2.58, 1.01], "O50": [0.39, 10.17, 11.11], "O52": [1.4, 0.87, 7.65], "O54": [3.44, 2.5, 3.1], "O59": [8.19, 9.97, 7.64], "O61": [0.81, 0.27, 5.26], "O64": [9.54, 10.32, 9.85], "O67": [6.0, 11.26, 8.49], "O68": [10.44, 1.18, 3.65], "O70": [1.38, 1.35, 3.06], "Si71": [0.39, 1.49, 4.33], "Si73": [3.19, 3.98, 2.53], "Si83": [9.64, 9.96, 8.28], "Si87": [10.52, 11.02, 10.94], "Si91": [0.59, 11.2, 6.91], "Si97": [2.91, 1.03, 2.32], "Si106": [1.81, 10.63, 0.24], "Co110": [11.23, 1.07, 1.94]}}, {"charge": "−2", "unpaired_electrons": 3, "carriers": "on or beside the defect", "lowest_of_the_charges_tried_at_fermi_levels": "above 2.41 eV", "formation_energy_in_r2scan_ev": 8.83, "correction_included_in_hse06_ev": 1.34, "bonds_of_the_added_Co": "O at 1.91, O at 1.95, N at 1.96, O at 2.07 Å", "atoms_with_most_spin": [{"atom": "Co110", "spin": 2.7}], "unpaired_electrons_tried_in_either_method": [1, 3], "starts": {"HSE06": 1, "r²SCAN": 15}, "largest_force_ev_per_angstrom": 0.022, "relaxed_positions_of_atoms_that_moved_over_0.15_angstrom": {"N8": [11.3, 1.11, 10.11], "N9": [2.64, 9.33, 0.96], "N15": [5.3, 10.0, 2.15], "O34": [1.31, 9.73, 7.07], "O38": [3.08, 10.94, 3.13], "O39": [1.98, 0.6, 0.94], "O40": [11.22, 3.71, 9.71], "O42": [2.37, -0.05, 9.76], "O45": [10.98, 2.72, 1.05], "O47": [1.66, 4.49, 2.9], "O50": [0.39, 10.21, 11.17], "O52": [1.33, 0.91, 7.68], "O54": [3.39, 2.52, 3.11], "O58": [0.8, 3.0, 4.95], "O59": [8.22, 9.98, 7.64], "O64": [9.62, 10.37, 9.8], "O68": [10.42, 1.18, 4.03], "O70": [1.32, 1.34, 2.99], "Si71": [0.49, 1.48, 4.37], "Si73": [3.18, 4.0, 2.52], "Si83": [9.69, 9.99, 8.24], "Si87": [10.53, 11.07, 10.97], "Si93": [5.69, 0.35, 1.96], "Si97": [2.86, 1.06, 2.3], "Si106": [1.82, 10.66, 0.24], "Co110": [10.9, 1.15, 2.14]}}], "notes_on_the_results": {"warnings": ["HSE06 often shares a hole between two O in silica, as at five of our six sites of Al there, where spin resonance finds it on one."]}}